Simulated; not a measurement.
{"formula": "La2Hf2O7", "space_group": "Fd-3m", "property": "the optical frequencies, with the atoms that move in each", "method": {"name": "lattice dynamics at Γ, starting from the crystal as relaxed in r²SCAN0", "program": "our DFT code", "run_in": "r²SCAN0", "as_run": ["Our DFT code calculated the vibrations at Γ by perturbation theory in r²SCAN0, for the relaxed crystal. The force constants come from a coarser k-mesh than usual, and are corrected by the change that r²SCAN shows between the two."], "in_general": "The harmonic frequencies at the zone centre of the primitive cell are calculated in the ground state's own method and magnetic order, for a metal or an insulator. They leave out the longitudinal shift, anharmonicity and the rest of the zone, so they can't show that a crystal is stable. Against 15 or more crystals' measurements, r²SCAN's and HSE06's highest frequency was typically 2 or 3% off, more if soft. Our DFT code gives the force constants, or VASP the forces on displaced atoms, from which our own scripts take them. The scripts impose the crystal's symmetry and the acoustic sum rule, and find the modes."}, "notes": ["Our DFT code calculated the vibrations at Γ by perturbation theory in r²SCAN0, for the relaxed crystal. The force constants come from a coarser k-mesh than usual, and are corrected by the change that r²SCAN shows between the two."], "structure": {"origin_choice": 2, "cell": {"a": 10.739}, "sites": [["La", "16c", 0, 0, 0], ["Hf", "16d", 0.5, 0.5, 0.5], ["O", "8a", 0.125, 0.125, 0.125], ["O", "48f", 0.42, 0.125, 0.125]], "relaxed_in": "r²SCAN0", "starting_structure": "a calculated one from the Materials Project"}, "values": {"lowest_optical_vibration_at_Γ_in_cm⁻¹": 54, "highest_vibration_at_Γ_without_the_longitudinal_shift_in_cm⁻¹": 777}, "notes_on_the_results": {"notes": ["Optical vibrations at Γ in cm⁻¹, each with the element that has the largest share of its kinetic energy: 54 (×3, 98% La), 90 (×3, 48% Hf), 91 (×2, 64% La), 111 (×3, 95% Hf), 138 (×3, 84% La), 139 (×2, 45% O), 173 (×3, 62% Hf), 211 (92% Hf), 252 (×3, 98% O), 254 (×3, 100% O), 272 (86% La), 287 (×3, 98% O), 301 (×3, 57% O), 310 (×3, 100% O), 326 (×2, 100% O), 331 (×2, 51% O), 365 (×3, 92% O), 381 (89% O), 406 (×3, 100% O), 508 (100% O), 512 (×3, 96% O), 532 (×3, 100% O), 579 (×3, 99% O), 592 (×3, 100% O), 777 (×3, 100% O). In a polar crystal these are the transverse frequencies.", "Each element's frequency in cm⁻¹, if one of its atoms moved in every primitive cell, all in step, with the other atoms held, as a root mean square over sites and directions: La 149, Hf 180 and O 441. The root mean square of all the frequencies at Γ, with the three acoustic ones as zero, is 366 cm⁻¹."]}, "run_times": {"this_calculation": ["Our DFT code, r²SCAN0 DFPT Γ-point phonons with their ground state (22 atoms, 16 k-points): 12 min on 16 vCPUs (AMD EPYC).", "Our DFT code, r²SCAN DFPT Γ-point phonons with their ground state, 2 runs (22 atoms): 20 s (16 k-points) and 22 s (3×3×3 k-mesh) on 16 vCPUs (AMD EPYC).", "Together these used 3.4 vCPU-hours."]}}